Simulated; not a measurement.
{"formula": "RhSnTe", "space_group": "P2_1/c", "property": "Seebeck coefficient against doping and temperature", "of": {"carriers": "electrons"}, "method": {"name": "Boltzmann equation at a constant relaxation time, on HSE06's bands with spin–orbit coupling, as our own script fitted them to its levels and r²SCAN's", "program": "The DFT code and BoltzTraP2 26.3.1", "known_error": "In our tests on 16 doped crystals with gaps under 1 eV in r²SCAN, it missed 66 measured coefficients by 20 μV/K in the median, and nine in ten by under 70."}, "notes": ["BoltzTraP2 interpolated the bands from 641 k-points that symmetry leaves distinct, and misses further points near the edges by about 3 meV.", "The undoped values hang on the gap, and the coefficient above all on the assumption that electrons and holes have the same relaxation time. At 300 K they hold only for a perfect crystal, since a real one's defects can outnumber so few carriers.", "Each mass is that of one parabolic band with as many electrons and the same conductivity or Seebeck coefficient. Those are of the electrons alone, and count the undoped crystal's own among them.", "The values without an axis are for grains of all orientations side by side. In so low a symmetry the axes are the conductivity's principal ones, which are found anew at each doping and temperature.", "While one sign of carrier conducts, the coefficient depends on how the relaxation time changes with energy, and not on its length. The second set of values has scattering in proportion to the density of states, which in doped crystals missed measurements by more, nearly always falling short, and sometimes had the wrong sign.", "The highest power factor is sought among the dopings of 10¹⁷ to 10²¹ per cm³ that give the coefficient the carriers' own sign, and leave the Fermi level within 0.5 eV of the gap.", "Doping only moves the Fermi level in the static crystal's bands, which is crude at 10²¹ per cm³. Phonon drag and polarons are left out, and whether the crystal can be so doped or so heated isn't calculated."], "caution": "Some of these results are doubtful; see the notes after them.", "structure": {"cell": {"a": 6.723, "b": 6.642, "c": 6.815, "beta": 116.92}, "sites": [["Rh", "4e", 0.234, 0.0024, 0.2162], ["Sn", "4e", 0.1506, 0.6517, 0.3344], ["Te", "4e", 0.3441, 0.1283, 0.6316]], "relaxed_in": "r²SCAN", "starting_structure": "a calculated one from the Open Quantum Materials Database"}, "values": {"net_doping_per_cm3": [1e+18, 1e+19, 1e+20, 1e+21], "seebeck_coefficient_microvolt_per_K": {"300 K": [-497, -313, -167, -57], "600 K": [-442, -444, -261, -104], "900 K": [1, -286, -311, -137]}, "seebeck_coefficient_with_scattering_by_density_of_states_microvolt_per_K": {"300 K": [-346, -166, -66, -23], "600 K": [-156, -305, -149, -50], "900 K": [151, -73, -206, -76]}, "seebeck_coefficient_by_axis_microvolt_per_K": {"best conducting": {"300 K": [-469, -287, -179, -58], "600 K": [-432, -458, -270, -107], "900 K": [-38, -313, -318, -140]}, "second": {"300 K": [-528, -338, -144, -53], "600 K": [-416, -448, -262, -98], "900 K": [81, -309, -309, -132]}, "third": {"300 K": [-498, -315, -175, -59], "600 K": [-482, -424, -246, -105], "900 K": [-36, -226, -302, -138]}}, "conductivity_over_relaxation_time_1e18_per_ohm_m_s": {"300 K": [0.065, 0.64, 6.2, 54], "600 K": [0.077, 0.59, 5.7, 50], "900 K": [0.62, 0.79, 5.2, 46]}, "conductivity_over_relaxation_time_by_axis_1e18_per_ohm_m_s": {"best conducting": {"300 K": [0.072, 0.7, 7.2, 69], "600 K": [0.093, 0.7, 7.0, 65], "900 K": [0.73, 0.96, 6.5, 59]}, "second": {"300 K": [0.064, 0.66, 5.7, 51], "600 K": [0.069, 0.55, 5.4, 47], "900 K": [0.59, 0.71, 4.8, 42]}, "third": {"300 K": [0.059, 0.58, 5.6, 41], "600 K": [0.069, 0.52, 4.8, 39], "900 K": [0.53, 0.69, 4.2, 36]}}, "undoped_seebeck_coefficient_microvolt_per_K": {"300 K": 189, "600 K": 71, "900 K": 44}, "undoped_seebeck_coefficient_with_scattering_by_density_of_states_microvolt_per_K": {"300 K": 481, "600 K": 276, "900 K": 173}, "undoped_seebeck_coefficient_by_axis_microvolt_per_K": {"best conducting": {"300 K": 482, "600 K": 141, "900 K": 6}, "second": {"300 K": -11, "600 K": 35, "900 K": 122}, "third": {"300 K": -386, "600 K": -8, "900 K": 8}}, "undoped_conductivity_over_relaxation_time_1e18_per_ohm_m_s": {"300 K": 0.00011, "600 K": 0.054, "900 K": 0.62}, "undoped_conductivity_over_relaxation_time_by_axis_1e18_per_ohm_m_s": {"best conducting": {"300 K": 0.00018, "600 K": 0.073, "900 K": 0.74}, "second": {"300 K": 7.9e-05, "600 K": 0.046, "900 K": 0.61}, "third": {"300 K": 6.6e-05, "600 K": 0.044, "900 K": 0.53}}, "undoped_carriers_of_each_sign_per_cm3": {"300 K": 640000000000000.0, "600 K": 3.8e+17, "900 K": 5.2e+18}, "fermi_level_above_the_conduction_band_bottom_eV": {"300 K": [-0.06, 0.0, 0.08, 0.24], "600 K": [-0.21, -0.09, 0.03, 0.23], "900 K": [-0.27, -0.21, -0.04, 0.2]}, "conductivity_mass_in_electron_masses": {"300 K": [0.43, 0.44, 0.46, 0.52], "600 K": [0.48, 0.48, 0.49, 0.56], "900 K": [0.54, 0.54, 0.55, 0.62]}, "seebeck_mass_in_electron_masses": {"300 K": [1.0, 1.1, 1.5, 1.9], "600 K": [1.6, 1.6, 1.7, 1.9], "900 K": [1.7, 1.7, 1.8, 1.8]}, "highest_power_factor_over_relaxation_time_1e10_W_per_m_K2_s": {"300 K": 21, "600 K": 58, "900 K": 88}, "doping_at_that_power_factor_per_cm3": {"300 K": 3e+20, "600 K": 6e+20, "900 K": 7e+20}, "seebeck_coefficient_at_that_power_factor_microvolt_per_K": {"300 K": -103, "600 K": -139, "900 K": -162}, "gap_of_these_bands_eV": 0.49}, "ground_state": {"method": "r²SCAN", "program": "dft", "energy_above_hull_meV_per_atom": 0, "magnetic_order": "none"}, "notes_on_the_results": {"notes": ["The bands are r²SCAN's, corrected by a fit to HSE06's own levels at 51 k-points. Near the edges the fit misses a point that is left out of it by about 6 meV, on average.", "The bands have a gap of 0.49 eV, against a gap of 0.21 eV in r²SCAN with spin–orbit coupling. HSE06 was made self-consistent on a thin k-mesh, which can widen a narrow gap by about 0.05 eV.", "Within 0.3 eV of their bottom, the conduction bands have minima at the zone-boundary point k = (0.5, 0.5, −0.5) (one valley), at the zone-boundary point k = (0.5, 0.5, −0.5) (one valley, 0.05 eV higher), at a point near k = (0.18, 0.5, 0.28) (2 valleys, 0.07 eV higher), at a point near k = (0.17, 0.5, 0.3) (2 valleys, 0.12 eV higher) and further off at other points. Here k is in the reciprocal axes of the conventional cell. Valleys with a barrier of under 15 meV between them count as one.", "The undoped crystal's own electrons and holes change the coefficient by 10 μV/K or more up to 10¹⁸ per cm³ at 600 K and up to 10¹⁹ at 900 K, and the second set's often at heavier doping and lower temperature too. Those values, of which some even have their sign reversed, hang on the gap, and on giving electrons and holes the same relaxation time.", "The remaining notes are on the crystal's structure and ground state.", "Learned potentials relaxed some other structures of this formula and put them higher, and DFT didn't calculate them, so one may still be lower.", "In r²SCAN, a gap as narrow as this crystal's is often half the real one, or less."]}, "run_times": {"this_property": ["r²SCAN+SOC single point with band energies, 14 runs (12 atoms, 72 k-points): from 20 s (bands at 7 k-points) to 80 s (bands at 64 k-points) on 16 vCPUs, summing to 10 min.", "Gaussian-process model of a hybrid's correction to the bands, 4 runs: 2 s each on 4 vCPUs (Intel Xeon), summing to 8 s.", "HSE06+SOC single point with band energies, 6 runs (12 atoms, 20 k-points, light settings): from 54 s to 2.4 min (both of those: bands at 6 k-points) on 32 vCPUs, summing to 8.8 min.", "BoltzTraP2, band interpolation and Boltzmann transport (12 atoms, 8 bands, 641 irreducible k-points): 22 s on 4 vCPUs (Intel Xeon).", "BoltzTraP2, band interpolation and search for valleys (12 atoms, 8 bands, 641 irreducible k-points): 21 s on 4 vCPUs (Intel Xeon).", "Together these used 7.5 vCPU-hours."]}}